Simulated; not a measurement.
{"formula": "NiCoGeO4", "space_group": "Imma", "property": "effective masses", "method": {"name": "r²SCAN+U without spin–orbit coupling or phonons, as the bare bands' conductivity masses, averaged over each edge's carriers at 300 K", "program": "The DFT code and BoltzTraP2 26.3.1"}, "notes": ["A carrier's mass is the harmonic mean over directions.", "The distance to the next band is the least at one k-point, among the states within 0.1 eV of the edge.", "The masses are averaged over magnetic domains.", "The moments are held in their order, which a real crystal may have lost at 300 K. Another order, even of nearly the same energy, can halve or double a heavy mass.", "These masses can depend strongly on the U, and with the same U two codes differed by a quarter in one of our tests. Real carriers in such a crystal may hop as small polarons, which are left out.", "The remaining notes are on the crystal's structure and ground state.", "In our tests on oxides, the gap in r²SCAN with a U missed measured ones by 0.5 eV on average, and was about as often too wide as too narrow.", "r²SCAN+U can choose the wrong magnetic order, or give one to a crystal that really has none."], "caution": "Some of these results are doubtful; see the notes after them.", "values": {"electron_mass_mₑ": 0.36, "electron_masses_by_direction_mₑ": {"along b": 0.36, "along a": 0.36, "along c": 0.37}, "electron_density_of_states_mass_mₑ": 0.35, "effective_density_of_conduction_states_at_300_K_per_cm3": 5.3e+18, "distance_to_the_next_conduction_band_of_its_spin_eV": 0.68, "hole_mass_mₑ": 6.9, "hole_masses_by_direction_mₑ": {"along a": 5.1, "along c": 5.9, "along b": 15}, "hole_density_of_states_mass_mₑ": 5.3, "effective_density_of_valence_states_at_300_K_per_cm3": 3.1e+20, "distance_to_the_next_valence_band_of_its_spin_eV": 0.06}, "structure": {"cell": {"a": 5.845, "b": 5.883, "c": 8.277}, "sites": [["Ni", "4a", 0, 0, 0], ["Co", "4c", 0.25, 0.25, 0.25], ["Ge", "4e", 0, 0.25, 0.6263], ["O", "8h", 0, 0.0034, 0.7503], ["O", "8i", 0.2505, 0.25, 0.9978]], "relaxed_in": "r²SCAN+U (U = 2.4 eV on Ni and 2.3 eV on Co)", "starting_structure": "a calculated one from the Alexandria database"}, "ground_state": {"method": "r²SCAN+U", "program": "dft", "energy_above_hull_meV_per_atom": 19, "magnetic_order": "antiferromagnetic"}, "notes_on_the_results": {"notes": ["The magnetic cell is twice as large as the crystal's primitive cell. That folds the bands, so the next band can be the same one, brought from another wavevector.", "The remaining notes are on the crystal's structure and ground state.", "The crystal lies 19 meV per atom above another structure of this formula, one built by analogy with a form of ZnNiGeO₄, in space group P4_122."], "on_the_method": {"known_error": "We have no test on magnets or on bands as narrow as its holes', whose masses depend strongly on the functional and the U, and whose real carriers often hop as small polarons."}}, "run_times": {"this_property": ["r²SCAN+U single point with band energies, 6 runs (28 atoms, 150 k-points, spin-polarised): from 71 s (bands at 68 k-points) to 4.5 min (bands at 279 k-points) on 16 vCPUs (AMD EPYC), summing to 15 min.", "BoltzTraP2, band interpolation and Boltzmann transport (28 atoms, 12 bands, 503 irreducible k-points): 24 s on 4 vCPUs (Intel Xeon).", "Together these used 4.0 vCPU-hours."]}}